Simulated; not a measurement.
{"formula": "AgBiS2", "space_group": "R-3m", "property": "surface energy and band edges", "of": {"face": "(1 0 -1 4)", "termination": "AgBiS2, with AgBiS2 at 2.81 Å beneath it as cut"}, "method": {"name": "r²SCAN on a slab, with HSE06 for the band edges that are marked so", "program": "dft", "known_error": "In our tests on ten faces, ionisation energies were on average 0.4 eV off in HSE06 and 0.8 in r²SCAN, and up to 1.1 and 1.7 too low (MgO), and seven faces' affinities 0.3 and 0.4 eV off on average, and up to 0.9 and 1.2; the surface energy is untested."}, "notes": ["The cut breaks 6.3 Ag–S (2.79 Å) and 6.3 Bi–S (2.84 Å) bonds per nm², for the two new faces together.", "The slab is bare and stoichiometric. A learned potential (PET-OMat) chose its cut and starting positions, from which r²SCAN relaxed it, with its middle held. A reconstruction may have been missed.", "The remaining notes are on the crystal's structure and ground state.", "A measured crystal that otherwise matches it is reported with a distortion to a lower symmetry, which the calculated one lacks.", "r²SCAN puts Cu's and Ag's filled d levels too high, so such a compound's gap is typically 0.6 to 1.1 eV too narrow, and can close.", "With spin–orbit coupling a gap in r²SCAN is usually too narrow, so it needn't be nearer the real one than the gap without."], "structure": {"cell": {"a": 4.027, "c": 19.01}, "sites": [["Ag", "3a", 0, 0, 0], ["Bi", "3b", 0, 0, 0.5], ["S", "6c", 0, 0, 0.2525]], "relaxed_in": "r²SCAN", "starting_structure": "a calculated one from the Materials Project", "slab": {"atoms": 32, "thickness_A": 22.5, "surface_cell": {"a": 4.03, "b": 7.86, "gamma": 90.0}}}, "values": {"surface_energy_J_per_m2": 0.31, "ionisation_energy_eV": 4.48, "electron_affinity_eV": 3.7, "ionisation_energy_hse06_eV": 4.72, "electron_affinity_hse06_eV": 3.62, "gap_at_face_eV": 0.78, "tensile_surface_stress_averaged_over_directions_N_per_m": 0.9, "outer_atoms_move_out_from_slab_middle_A": {"S": -0.04, "Ag": -0.09, "Bi": 0.04}}, "ground_state": {"method": "r²SCAN", "program": "dft", "energy_above_hull_meV_per_atom": 10, "magnetic_order": "none"}, "notes_on_the_results": {"notes": ["The values leave out spin–orbit coupling, which takes the crystal's gap from 0.78 to 0.37 eV, and can move both band edges.", "The remaining notes are on the crystal's structure and ground state.", "The crystal lies 10 meV per atom above another structure of this formula, one from our own calculations in space group P3_121."]}, "run_times": {"this_property": ["The learned potential PET-OMat, first guess at the structure, which DFT may not use (4 atoms): 21 s on 4 vCPUs (Intel Xeon).", "The learned potential PET-OMat, screening and relaxations of candidate slabs, 3 runs (at most 128 atoms): from 27 s (1 face) to 5.5 min (13 faces) on 16 vCPUs, summing to 6.8 min.", "r²SCAN relaxation in a fixed cell, 6 runs (cell with vacuum): from 17 s (16 atoms, 24 k-points, 6 steps) to 37 s (28 atoms, 24 k-points, 8 steps) on 16 vCPUs (AMD EPYC), summing to 2.4 min.", "r²SCAN single point, 5 runs (cell with vacuum): from 10 s (20 atoms, 35 k-points) to 19 s (32 atoms, 28 k-points) on 16 vCPUs (AMD EPYC), summing to 70 s.", "r²SCAN single point, 7 runs: from 15 s (4 atoms, 336 k-points) to 30 s (16 atoms, 35 k-points, cell with vacuum) on 4 vCPUs (AMD EPYC), summing to 2.4 min.", "r²SCAN single point with band energies, 3 runs (bands at 26 k-points, cell with vacuum): from 21 s (24 atoms, 35 k-points) to 42 s (32 atoms, 28 k-points) on 16 vCPUs (AMD EPYC), summing to 99 s.", "r²SCAN single point with band energies (4 atoms, 196 k-points, bands at 1 k-point): 4 s on 4 vCPUs (AMD EPYC).", "HSE06 single point with band energies (4 atoms, 196 k-points, bands at 6 k-points): 14 s on 16 vCPUs (AMD EPYC).", "HSE06 single point, 4 runs: from 19 s (4 atoms, 196 k-points) to 8.0 min (24 atoms, 12 k-points, cell with vacuum) on 16 vCPUs (AMD EPYC), summing to 15 min.", "Together these used 7.4 vCPU-hours.", "These runs were for 3 cuts of its faces together."]}}